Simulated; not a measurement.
{"material": "amorphous Si₅₈Y₂₈B₁₄ oxynitride with 48% N", "nominal_atomic_percent": {"B": 5.73, "N": 28.36, "O": 30.72, "Si": 23.74, "Y": 11.46}, "how_its_cells_were_made": "The learned potential PET-MAD-S 1.6 cooled 6 melts of about 102 atoms (starting temperature 4100 to 4400 K) at 110 to 120 K/ps, with its pressure corrected to DFT's, to 45% of their starting temperature, and then to 300 K in a few ps. VASP, in r²SCAN+rVV10 without spin, then relaxed each glass's atoms and volume at 0 K. Springs kept the hot anions from pairing. So fast a quench leaves more disorder than a real glass has, and the composition may really crystallise or unmix.", "caution": "Some of these results are doubtful; see the notes after them.", "cell": "Number 6 of 6. One cell's values scatter about the glass's.", "atoms_in_the_cell": {"B": 6, "N": 29, "O": 32, "Si": 25, "Y": 11}, "structure": {"method": "A learned potential's quench, last relaxed in r²SCAN+rVV10 by our DFT code.", "cubic_cell_side_angstrom": 10.806, "positions_angstrom": {"B": [[9.61, 0.4, 7.97], [1.25, 6.89, 8.83], [3.71, 3.73, 2.49], [1.81, 10.12, 4.77], [1.2, 4.45, 1.98], [9.62, 10.21, 10.01]], "N": [[7.68, 6.86, 5.31], [7.1, 10.45, 2.63], [2.13, 6.66, 10.0], [6.42, 9.27, 6.62], [10.03, 1.53, 7.21], [3.21, 6.94, 3.79], [5.62, 4.85, 8.38], [10.17, 6.51, 6.42], [5.77, 7.35, 3.24], [4.32, 4.07, 3.88], [0.5, 3.66, 2.88], [3.61, 9.02, 9.59], [2.34, 5.39, 5.67], [6.61, 6.12, 0.86], [3.82, 7.09, 1.09], [8.29, 6.32, 8.67], [5.22, 5.74, 5.6], [2.42, 3.92, 9.84], [5.08, 0.67, 0.93], [4.3, 9.57, 2.74], [8.7, 9.97, 0.15], [10.41, 10.48, 8.96], [2.61, 4.81, 2.04], [0.32, 5.77, 8.79], [6.2, 3.22, 5.92], [0.39, 4.87, 0.77], [5.93, 8.79, 0.66], [7.02, 4.79, 3.46], [0.88, 7.1, 2.22]], "O": [[4.19, 8.66, 5.36], [8.85, 1.29, 1.77], [3.92, 1.68, 9.49], [1.91, 9.17, 0.75], [1.75, 1.57, 0.33], [6.49, 2.12, 3.64], [1.47, 9.69, 6.0], [9.08, 5.99, 2.22], [6.43, 2.28, 10.02], [4.74, 3.62, 1.45], [10.28, 7.78, 4.28], [3.0, 2.41, 2.8], [6.08, 7.93, 9.13], [5.8, 10.57, 9.31], [1.83, 2.69, 5.13], [10.33, 2.92, 9.59], [5.42, 0.17, 4.84], [7.94, 0.49, 5.24], [9.0, 4.19, 7.49], [9.95, 7.28, 0.16], [0.74, 1.15, 2.86], [2.62, 0.32, 4.42], [8.08, 3.93, 0.91], [3.66, 3.47, 6.81], [1.42, 7.92, 7.96], [9.07, 9.02, 6.11], [8.28, 0.03, 7.81], [1.43, 9.32, 3.64], [9.84, 9.53, 2.47], [3.95, 0.01, 6.9], [0.87, 3.66, 7.28], [1.62, 1.6, 8.53]], "Si": [[9.68, 5.76, 7.83], [1.24, 5.11, 10.07], [4.36, 8.26, 3.77], [8.69, 10.47, 1.77], [7.87, 10.02, 6.48], [1.47, 2.44, 3.49], [5.21, 4.3, 6.86], [5.54, 7.3, 1.5], [6.8, 0.52, 4.07], [5.57, 10.07, 1.76], [3.72, 5.53, 4.71], [2.09, 3.9, 6.28], [5.26, 9.12, 9.82], [9.19, 7.48, 5.5], [7.69, 5.22, 1.86], [0.21, 2.46, 8.19], [2.81, 8.09, 10.76], [5.29, 1.08, 10.09], [5.98, 3.67, 4.26], [0.18, 8.5, 3.01], [2.57, 6.52, 2.26], [5.0, 9.88, 6.1], [6.51, 6.26, 4.35], [2.44, 2.25, 9.84], [10.43, 6.32, 1.3]], "Y": [[10.54, 2.47, 1.01], [8.62, 2.76, 6.01], [7.63, 4.22, 9.34], [3.9, 1.72, 5.37], [2.04, 10.08, 8.17], [6.68, 2.27, 1.4], [4.24, 5.02, 10.53], [6.52, 6.93, 7.33], [2.57, 0.1, 1.94], [1.31, 7.38, 5.8], [7.96, 7.74, 10.39]]}}, "density": {"method": "The volume that VASP's r²SCAN+rVV10 gave after the learned potential's quench.", "known_error": "It was 4% from the measured density (root mean square) in 45 oxide glasses and dense films.", "g_per_cm3": 3.51}, "thermal_conductivity": {"method": "Calculated by the harmonic theory of Allen and Feldman, in r²SCAN+rVV10 without spin, by our plane-wave PAW DFT code. That relaxed the cell's atoms again at its volume, to 0.003 eV/Å, and found its force constants by perturbation theory, at 500 eV and Γ. They were interpolated to 4×4×4 wavevectors, with the long-ranged forces of the Born charges. A mode's diffusivity sums its couplings to the others by the heat flux, and we gave that sum's delta function a Gaussian's standard deviation of 1.5 meV, which is four spacings of the lower half of the modes. The modes have Bose–Einstein statistics, and the structure is frozen at every temperature. Anharmonicity, the long free paths of sound waves, any electrons' heat and a film's interfaces are left out.", "known_error": "It usually reads low, and it failed its check on films. For about 55 bulk oxide glasses at room temperature, it gave a median 0.8 of the measured value, and 0.65 to 1.1 for eight in ten. About a quarter of those were measured as diffusivities, which we multiplied by our own heat capacities. For 19 oxide and nitride films the median was 0.8 too, but that range was 0.5 to 1.6, and it predicted the changes between one laboratory's films no better than assuming none. In–Zn and In–Ga–Zn oxides read 0.45 to 0.75, and no oxide of Hf or Zr could be checked. Other temperatures are nearly unchecked, and the cold values can be much lower still, as Si₃N₄'s was at 100 K.", "at_300_k_w_per_m_k": 0.784, "along_x_y_and_z_at_300_k_w_per_m_k": [0.788, 0.839, 0.725], "by_temperature_w_per_m_k": {"100 K": 0.358, "150 K": 0.517, "200 K": 0.633, "250 K": 0.719, "300 K": 0.784, "400 K": 0.873, "500 K": 0.927, "600 K": 0.962}}, "dielectric_response": {"method": "Perturbation theory in r²SCAN+rVV10 by our DFT code, on a shifted 2×2×2 mesh, with the ions' part from the harmonic modes at Γ. One soft mode can dominate that part in a cell.", "known_error": "These weren't themselves checked against measurements. In 356 oxide cells both constants were a median 2% above those of a method in VASP, whose static constant erred by about 25% against measured oxides. That one was 1.6 to 1.8 times too high for five of nine films with much La or Zr, and only 0.4 to 0.6 of the four highest measured constants, those of Nb₂O₅, SrTa₂O₆, LaLuO₃ and a bismuth borate.", "electronic_dielectric_constant": 3.58, "static_dielectric_constant": 10.6, "mean_born_charges_e": {"B": 2.03, "N": -2.35, "O": -2.04, "Si": 3.24, "Y": 3.67}}, "notes_on_the_results": {"caution": ["In this cell, as last relaxed in r²SCAN+rVV10 by our DFT code, boron has only two neighbours within 2 Å at 1 of 6 sites. The learned potential's fast quench often leaves such atoms, which a real glass needn't have. In r²SCAN+rVV10, cells with them typically have a harmonic mode at 1,800 to 2,100 cm⁻¹, which cells without them lack."]}, "run_times": ["r²SCAN+rVV10 relaxation, perturbation theory with a field and Allen–Feldman sums in our DFT code (103 atoms): 463 s on 16 vCPUs (AMD EPYC)."]}